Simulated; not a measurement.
{"formula": "Tm2Au2In", "space_group": "P4/mbm", "property": "electric field gradients and quadrupole couplings", "method": {"name": "r²SCAN", "program": "our DFT code", "known_error": "These runs use's own PAW data, which differ from the ground state's."}, "notes": ["The gradients are for atoms at rest. Vzz is the tensor's principal value of largest size. A coupling is the size of eQVzz/h, for the isotope's tabulated quadrupole moment Q (Stone, IAEA, INDC(NDS)-0833, 2021).", "Spin–orbit coupling is left out, which can move the gradients at and beside Au and In. In our tests it moved some heavy elements' by next to nothing, and Bi's in Bi₂Se₃ by over half.", "In our tests on five metals of lanthanides with 4f in the core, each relaxed in both codes, our DFT code's and VASP's gradients at atoms other than the lanthanide and Pt differed by up to a quarter, and small ones and their asymmetries by more.", "Any hyperfine field from the 4f moments of Tm is left out.", "The remaining notes are on the crystal's structure and ground state.", "Tm is calculated as trivalent, with its 4f electrons held in the core, so their moment and levels are left out. Its PAW file is pslibrary's, regenerated with an added f projector that was set by agreement with VASP.", "The ground state's values with spin–orbit coupling are our DFT code's without it, plus the changes that VASP finds in r²SCAN, since our DFT code can't add it with our PAW files that hold 4f electrons in the core."], "caution": "Some of these results are doubtful; see the notes after them.", "structure": {"cell": {"a": 7.839, "c": 3.638}, "sites": [["Tm", "4g", 0.1678, 0.6678, 0], ["Au", "4h", 0.3704, 0.8704, 0.5], ["In", "2b", 0, 0, 0.5]], "relaxed_in": "r²SCAN", "starting_structure": "a calculated one from the Materials Project"}, "values": {"sites": {"Tm": {"Vzz_1e21_V_per_m2": null}, "Au": {"Vzz_1e21_V_per_m2": 17.7, "asymmetry": 0.85, "Vzz_axis": "along c", "isotope": "197Au", "quadrupole_coupling_size_MHz": 235, "highest_NQR_line_MHz": 131}, "In": {"Vzz_1e21_V_per_m2": 6.98, "asymmetry": 0.0, "isotope": "115In", "quadrupole_coupling_size_MHz": 130, "highest_NQR_line_MHz": 21.7}}}, "ground_state": {"method": "r²SCAN", "program": "our DFT code", "energy_above_hull_meV_per_atom": 0, "magnetic_order_without_4f_moments": "none"}, "notes_on_the_results": {"notes": ["In 10²¹ V/m², Vzz comes out as +13.3 (asymmetry 0.75) at Tm. That isn't given as a value, since the 4f electrons are frozen as a round shell, which leaves out their own gradient.", "By Löwdin's projections in our DFT code, Au's d orbitals hold 9.54 electrons, and dxy + dx²−y² − (dxz + dyz)/2 − dz² is −0.01, with z along the axis of Vzz. These counts move charge from anions to cations, so they compare only between sites with like neighbours, and to about 0.03 electron. A positive imbalance makes Vzz more positive, but uneven p orbitals, which aren't counted, often outweigh it.", "The gradient at Au is less sure than the known error says. Those of linear gold(I) were 11 to 38% too small, and those of square-planar gold(III) up to 1.9 mm/s off, most of all where the measured one is near zero.", "At In, a coarser mesh of k-points may change the gradient by up to a quarter, or by 0.04 × 10²¹ V/m² where it is small.", "Where the asymmetry is near 1, Vzz's sign and axis say little."]}, "run_times": {"this_property": ["Our DFT code, r²SCAN single point with electric field gradients (10 atoms, 1,782 k-points): 2.9 min on 4 vCPUs (Intel Xeon).", "Our DFT code, r²SCAN single point with electric field gradients on a coarser k-mesh as a check (10 atoms, 768 k-points): 35 s on 4 vCPUs (Intel Xeon).", "Our DFT code, r²SCAN single point (10 atoms, 400 k-points): 32 s on 4 vCPUs (AMD EPYC).", "Together these used 16 vCPU-minutes."]}}